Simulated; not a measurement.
{"formula": "Sr(OH)I", "space_group": "Pnma", "property": "infrared spectrum", "method": {"name": "r²SCAN, from the harmonic vibrations at Γ and the Born charges", "program": "dft", "known_error": "In our tests of r²SCAN on 200 measured infrared and Raman lines of 41 crystals, half of the frequencies were within 1.6% and nine in ten within 7%, soft ones worst, but no intensity was compared with a measurement."}, "notes": ["By symmetry, the optical modes are 8Ag + 4B1g + 8B2g + 4B3g, seen in Raman spectra alone; 7B1u + 3B2u + 7B3u, seen in infrared spectra alone; and 4Au, seen in neither.", "Only a few kinds of bond are examined in naming a mode's motion, so it may also stretch others.", "The lines are at their harmonic, transverse frequencies. Stability away from Γ wasn't calculated. Intensities are areas, averaged over directions and for a mole of the formula as it's written. A relative one has the largest as 100, and is null where symmetry forbids the line. Brackets give the direction of the field that is absorbed. Only the main shares of the kinetic energy are given.", "Harmonic stretches of bonds to H lie several per cent above the real ones.", "The values leave out spin–orbit coupling.", "The remaining notes are on the crystal's structure and ground state.", "The gap in r²SCAN is typically 20 to 30% too narrow, by our tests.", "With spin–orbit coupling a gap in r²SCAN is usually too narrow, so it needn't be nearer the real one than the gap without."], "values": {"infrared_active_lines": 17, "strongest_line_cm-1": 551, "its_intensity_km_per_mol": 366, "total_intensity_km_per_mol": 1296, "highest_polar_longitudinal_frequency_cm-1": 3773, "lines": [{"frequency_cm-1": 36, "symmetry": "Au", "relative_intensity": null, "raman_active": false, "kinetic_energy": "I 93%"}, {"frequency_cm-1": 42, "symmetry": "B3g", "relative_intensity": null, "raman_active": true, "kinetic_energy": "I 100%"}, {"frequency_cm-1": 44, "symmetry": "Au", "relative_intensity": null, "raman_active": false, "kinetic_energy": "Sr 79%"}, {"frequency_cm-1": 46, "symmetry": "B1g", "relative_intensity": null, "raman_active": true, "kinetic_energy": "I 99%"}, {"frequency_cm-1": 47, "symmetry": "B1u (∥ c)", "relative_intensity": 0, "raman_active": false, "kinetic_energy": "Sr 66%, I 22%"}, {"frequency_cm-1": 48, "symmetry": "Ag", "relative_intensity": null, "raman_active": true, "kinetic_energy": "I 53%, Sr 44%"}, {"frequency_cm-1": 52, "symmetry": "Ag", "relative_intensity": null, "raman_active": true, "kinetic_energy": "I 77%, Sr 22%"}, {"frequency_cm-1": 60, "symmetry": "B3u (∥ a)", "relative_intensity": 0, "raman_active": false, "kinetic_energy": "I 97%"}, {"frequency_cm-1": 61, "symmetry": "B2u (∥ b)", "relative_intensity": 11, "raman_active": false, "kinetic_energy": "Sr 47%, I 45%"}, {"frequency_cm-1": 65, "symmetry": "B2g", "relative_intensity": null, "raman_active": true, "kinetic_energy": "I 63%, Sr 34%"}, {"frequency_cm-1": 76, "symmetry": "B2g", "relative_intensity": null, "raman_active": true, "kinetic_energy": "I 91%"}, {"frequency_cm-1": 77, "symmetry": "B3u (∥ a)", "relative_intensity": 7, "raman_active": false, "kinetic_energy": "Sr 56%, I 38%"}, {"frequency_cm-1": 79, "symmetry": "Ag", "relative_intensity": null, "raman_active": true, "kinetic_energy": "I 69%, Sr 28%"}, {"frequency_cm-1": 81, "symmetry": "B1u (∥ c)", "relative_intensity": 10, "raman_active": false, "kinetic_energy": "Sr 53%, I 42%"}, {"frequency_cm-1": 83, "symmetry": "B3u (∥ a)", "relative_intensity": 3, "raman_active": false, "kinetic_energy": "Sr 77%"}, {"frequency_cm-1": 89, "symmetry": "B1u (∥ c)", "relative_intensity": 0, "raman_active": false, "kinetic_energy": "I 80%, Sr 20%"}, {"frequency_cm-1": 95, "symmetry": "B2g", "relative_intensity": null, "raman_active": true, "kinetic_energy": "Sr 54%, I 44%"}, {"frequency_cm-1": 102, "symmetry": "B1g", "relative_intensity": null, "raman_active": true, "kinetic_energy": "Sr 92%"}, {"frequency_cm-1": 103, "symmetry": "B3g", "relative_intensity": null, "raman_active": true, "kinetic_energy": "Sr 92%"}, {"frequency_cm-1": 149, "symmetry": "Ag", "relative_intensity": null, "raman_active": true, "kinetic_energy": "Sr 94%"}, {"frequency_cm-1": 153, "symmetry": "B2g", "relative_intensity": null, "raman_active": true, "kinetic_energy": "Sr 93%"}, {"frequency_cm-1": 249, "symmetry": "B2g", "relative_intensity": null, "raman_active": true, "kinetic_energy": "O 88%", "motion": "shifts OH groups"}, {"frequency_cm-1": 252, "symmetry": "Ag", "relative_intensity": null, "raman_active": true, "kinetic_energy": "O 88%", "motion": "shifts OH groups"}, {"frequency_cm-1": 271, "symmetry": "B1u (∥ c)", "relative_intensity": 25, "raman_active": false, "kinetic_energy": "O 83%", "motion": "shifts OH groups"}, {"frequency_cm-1": 285, "symmetry": "B3u (∥ a)", "relative_intensity": 19, "raman_active": false, "kinetic_energy": "O 81%", "motion": "shifts OH groups"}, {"frequency_cm-1": 299, "symmetry": "B2u (∥ b)", "relative_intensity": 52, "raman_active": false, "kinetic_energy": "O 82%", "motion": "shifts OH groups"}, {"frequency_cm-1": 299, "symmetry": "Au", "relative_intensity": null, "raman_active": false, "kinetic_energy": "O 82%", "motion": "shifts OH groups"}, {"frequency_cm-1": 309, "symmetry": "B1u (∥ c)", "relative_intensity": 12, "raman_active": false, "kinetic_energy": "O 81%", "motion": "shifts OH groups"}, {"frequency_cm-1": 310, "symmetry": "Ag", "relative_intensity": null, "raman_active": true, "kinetic_energy": "O 91%", "motion": "shifts OH groups"}, {"frequency_cm-1": 311, "symmetry": "B2g", "relative_intensity": null, "raman_active": true, "kinetic_energy": "O 91%", "motion": "shifts OH groups"}, {"frequency_cm-1": 317, "symmetry": "B1g", "relative_intensity": null, "raman_active": true, "kinetic_energy": "O 92%", "motion": "shifts OH groups"}, {"frequency_cm-1": 318, "symmetry": "B3g", "relative_intensity": null, "raman_active": true, "kinetic_energy": "O 92%", "motion": "shifts OH groups"}, {"frequency_cm-1": 322, "symmetry": "B3u (∥ a)", "relative_intensity": 17, "raman_active": false, "kinetic_energy": "O 78%", "motion": "shifts OH groups"}, {"frequency_cm-1": 544, "symmetry": "B3u (∥ a)", "relative_intensity": 50, "raman_active": false, "kinetic_energy": "H 91%", "motion": "turns OH groups"}, {"frequency_cm-1": 546, "symmetry": "Ag", "relative_intensity": null, "raman_active": true, "kinetic_energy": "H 94%", "motion": "turns OH groups"}, {"frequency_cm-1": 551, "symmetry": "B2u (∥ b)", "relative_intensity": 100, "raman_active": false, "kinetic_energy": "H 95%", "motion": "turns OH groups"}, {"frequency_cm-1": 556, "symmetry": "B1u (∥ c)", "relative_intensity": 16, "raman_active": false, "kinetic_energy": "H 93%", "motion": "turns OH groups"}, {"frequency_cm-1": 557, "symmetry": "B1g", "relative_intensity": null, "raman_active": true, "kinetic_energy": "H 99%", "motion": "turns OH groups"}, {"frequency_cm-1": 557, "symmetry": "Au", "relative_intensity": null, "raman_active": false, "kinetic_energy": "H 95%", "motion": "turns OH groups"}, {"frequency_cm-1": 563, "symmetry": "B3g", "relative_intensity": null, "raman_active": true, "kinetic_energy": "H 98%", "motion": "turns OH groups"}, {"frequency_cm-1": 589, "symmetry": "B2g", "relative_intensity": null, "raman_active": true, "kinetic_energy": "H 93%", "motion": "turns OH groups"}, {"frequency_cm-1": 3770, "symmetry": "Ag", "relative_intensity": null, "raman_active": true, "kinetic_energy": "H 94%", "motion": "stretches O–H"}, {"frequency_cm-1": 3771, "symmetry": "B1u (∥ c)", "relative_intensity": 9, "raman_active": false, "kinetic_energy": "H 94%", "motion": "stretches O–H"}, {"frequency_cm-1": 3771, "symmetry": "B2g", "relative_intensity": null, "raman_active": true, "kinetic_energy": "H 94%", "motion": "stretches O–H"}, {"frequency_cm-1": 3771, "symmetry": "B3u (∥ a)", "relative_intensity": 22, "raman_active": false, "kinetic_energy": "H 94%", "motion": "stretches O–H"}]}, "structure": {"cell": {"a": 7.754, "b": 4.26, "c": 10.823}, "sites": [["Sr", "4c", 0.1779, 0.25, 0.0792], ["O", "4c", 0.3678, 0.25, 0.4692], ["H", "4c", 0.2834, 0.25, 0.4037], ["I", "4c", 0.4736, 0.25, 0.8203]], "relaxed_in": "r²SCAN", "starting_structure": "a calculated one from the Materials Project"}, "ground_state": {"method": "r²SCAN", "program": "dft", "energy_above_hull_meV_per_atom": 0, "magnetic_order": "none"}, "notes_on_the_results": {"notes": ["The Born charges, as means over directions and each element's atoms, are 2.55 for Sr, −1.73 for O, 0.39 for H and −1.21 for I."]}, "run_times": {"this_property": ["r²SCAN DFPT Γ-point phonons, permittivity and Born charges with their ground state (16 atoms, 36 k-points, further k-points of its own for the field's response): 33 s on 16 vCPUs (AMD EPYC)."]}}